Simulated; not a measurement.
{"formula": "C5H11CoNO7S", "space_group": "P2_1", "property": "piezoelectric response", "method": {"name": "r²SCAN+rVV10, from the Berry phases and stresses of strained cells, the Born charges and the vibrations at Γ, at 0 K, with those charges from Berry phases, and with the electronic permittivity in HSE06, in its magnetic order", "program": "dft", "known_error": "In our tests of r²SCAN on three crystals like wurtzite, d₃₃ was 2 to 20% from the measured one, and a soft crystal's coefficients, or those whose electrons' and atoms' parts largely cancel, can be much further off; none of those tests was on a magnet."}, "notes": ["Perturbation theory here doesn't take r²SCAN with spin, so the electronic permittivity, on which k² and g rest in part, is HSE06's. In our tests HSE06's electronic permittivity was 5% below the measured one in MnO, and 7 to 25% below PBEsol+U's in four oxides. The H nuclei's zero-point motion is left out, and can change the response greatly where a hydrogen bond is short or a group of atoms turns easily.", "The coefficients are the independent ones of one domain, in Voigt's notation, with x along a and y in the plane of a and b. e is for a held strain, and d for a free crystal. Both change sign in the inverted crystal.", "The remaining notes are on the crystal's structure and ground state.", "Without a U, the gap in r²SCAN+rVV10 of a compound with moments on an open d shell can be several times too narrow.", "r²SCAN+rVV10 can choose the wrong magnetic order, or give one to a crystal that really has none."], "caution": "Some of these results are doubtful; see the notes after them.", "values": {"largest_longitudinal_e_C_per_m2": 0.05, "largest_longitudinal_d_pC_per_N": 1.7, "largest_shear_d_pC_per_N": 4.2, "size_of_hydrostatic_d_pC_per_N": 0.4, "largest_longitudinal_g_mV_m_per_N": 42.8, "largest_thickness_coupling_k2_percent": 0.1, "largest_shear_thickness_coupling_k2_percent": 0.8, "largest_clamped_film_e31f_C_per_m2": 0.09, "largest_harvesting_figure_GPa": 0.2, "e_C_per_m2": {"e14": -0.03, "e16": 0.0, "e21": -0.07, "e22": -0.01, "e23": 0.03, "e25": 0.02, "e34": 0.05, "e36": -0.04}, "d_pC_per_N": null, "elastic_constants_GPa": {"C11": 46.0, "C12": 19.1, "C13": 22.5, "C22": 37.7, "C23": 17.0, "C33": 49.9, "C44": 19.3, "C55": 5.4, "C66": 11.5, "C15": -3.6, "C25": -0.8, "C35": -1.9, "C46": -0.6}}, "structure": {"cell": {"a": 5.178, "b": 9.645, "c": 9.56, "beta": 103.63}, "sites": [["N", "2a", 0.1662, -0.0008, 0.229], ["H", "2a", 0.0626, 0.7061, 0.1552], ["H", "2a", 0.0244, 0.9828, 0.0056], ["H", "2a", 0.2186, 0.3472, 0.2452], ["H", "2a", 0.2618, 0.1122, 0.7122], ["H", "2a", 0.3245, 0.9509, 0.2028], ["H", "2a", 0.2688, 0.6459, 0.284], ["H", "2a", 0.3852, 0.2442, 0.1383], ["H", "2a", 0.3854, 0.9349, 0.6026], ["H", "2a", 0.4704, 0.1157, 0.3604], ["H", "2a", 0.4576, 0.34, 0.4874], ["H", "2a", 0.5362, 0.5329, 0.1696], ["Co", "2a", 0.019, 0.8684, 0.3714], ["C", "2a", 0.0419, 0.5232, 0.9019], ["C", "2a", 0.1097, 0.1571, 0.4239], ["C", "2a", 0.2273, 0.2458, 0.1963], ["C", "2a", 0.2601, 0.1284, 0.3065], ["C", "2a", 0.3107, 0.4598, 0.8983], ["O", "2a", 0.0473, 0.5685, 0.5487], ["O", "2a", 0.1652, 0.2718, 0.4897], ["O", "2a", 0.0883, 0.6856, 0.258], ["O", "2a", 0.3246, 0.3864, 0.7903], ["O", "2a", 0.3643, 0.8677, 0.5228], ["O", "2a", 0.4285, 0.0615, 0.7279], ["O", "2a", 0.5036, 0.4865, 1.0003], ["S", "2a", 0.0944, 0.7118, 0.9231]], "relaxed_in": "r²SCAN+rVV10", "starting_structure": "a measured one from the Crystallography Open Database"}, "ground_state": {"method": "r²SCAN+rVV10", "program": "dft", "energy_above_hull_meV_per_atom": 138, "magnetic_order": "ferromagnetic", "kind_of_order_is_decided_in_this_method": false}, "notes_on_the_results": {"notes": ["Strain coefficients, for a free crystal, as calculated but too unsure to count: d₁₄ = −1.5, d₁₆ = 0.2, d₂₁ = −2.1, d₂₂ = 0.3, d₂₃ = 1.5, d₂₅ = 2.2, d₃₄ = 2.5 and d₃₆ = −3.5 pC/N.", "The longitudinal e is largest in size along (x, y, z) = (−0.21, 0.57, 0.80), at +0.05 C/m². Of that, +0.06 comes from the electrons with the atoms held, and −0.01 from the atoms' shifts.", "A plate's most nearly longitudinal thickness vibration has a coupling k² of up to 0.1%, with the plate's normal along (x, y, z) = (−0.28, 0.55, 0.79). Along it, the static permittivity with the cell held is 4.4, and the stiffness against stretching is 51 GPa. A shear thickness vibration's k² is up to 0.8%, with the normal along (x, y, z) = (−0.60, 0.00, 0.80). Its motion is along (x, y, z) = (0.00, 1.00, 0.00), with an e of 0.07 C/m² in size and a stiffness at zero field of 17.1 GPa. The static permittivity along that normal is 3.8.", "In a film that its substrate holds in the plane, the transverse coefficient e₃₁,f, which is the charge on its faces for a stretch in the plane, is up to 0.09 C/m² in size, with the film's normal along (x, y, z) = (−0.14, 0.67, 0.73). With that normal, e₃₁,f is −0.09 C/m² for a stretch along (x, y, z) = (0.81, 0.50, −0.30), against −0.02 for one across that. Of the −0.09, −0.01 comes from the electrons with the atoms held, and −0.08 from the atoms' shifts, to which the vibration at 103 cm⁻¹ (73% O and 14% Co, by kinetic energy) gives −0.04. The harvesting figure e₃₁,f²/ε is up to 0.20 GPa, with the normal along (x, y, z) = (−0.15, 0.66, 0.73), where the film's relative permittivity is 4.5.", "The strain coefficients d are too unsure to count one by one, since together they would change by more than a quarter with C₁₁, C₂₂, … C₆₆ each 1 GPa stiffer and the vibrations stiffer by their likely error. Most of that change comes from the vibrations, the lowest of which is at 52 cm⁻¹. The largest longitudinal d is less sensitive, and is 1.7 pC/N in size, with the field along (x, y, z) = (−0.18, 0.60, 0.78). A plate's largest voltage coefficient g is less sensitive, and is 42.8 mV m/N in size, with the field along (x, y, z) = (−0.22, 0.59, 0.78). The largest shear coefficient is less sensitive, and is 4.2 pC/N in size, with the field along b. The hydrostatic coefficient, which is the polarisation that an equal pressure on all sides gives, is less sensitive, and is 0.4 pC/N in size. The least principal strain coefficient for a field along the polar axis is too unsure to count as a result, since a small error in the forces would change it by more than a quarter.", "No total e here reaches 0.1 C/m², and two programs' values can differ by 0.02 C/m², so e and the figures that follow from it are rough.", "Those oversensitive figures came out as follows: the least principal strain coefficient −1.8 pC/N.", "For comparison, the crystal was relaxed again and calculated wholly in PBEsol, with a U of 3.32 eV on Co, without dispersion forces. Its volume there is 1.8% larger. Its gap on the k-mesh is then 2.65 eV. That gives a largest longitudinal e of 0.07 C/m² and d of 2.8 pC/N. That relaxation, and any run in PBEsol with phonons or Berry phases, count in this record's times, but not in its values.", "The remaining notes are on the crystal's structure and ground state.", "The crystal's relaxation moved far from the starting structure.", "Its volume ends 6% smaller than in the measured structure from which it began. The calculation leaves out thermal and zero-point expansion.", "The magnetic order is undecided, since the lowest states are too close to rank with confidence."]}, "run_times": {"this_property": ["r²SCAN+rVV10 finite-difference Γ-point phonons with their ground state (52 atoms, 45 k-points, spin-polarised): 2.8 h on 16 vCPUs (Intel Xeon).", "r²SCAN+rVV10 single point with Berry-phase polarisation, 166 runs (52 atoms, spin-polarised): from 27 s (54 k-points) to 5.2 min (112 k-points) on 16 vCPUs, summing to 3.8 h.", "HSE06 single point (52 atoms, 12 k-points, spin-polarised): 3.7 min on 16 vCPUs (Intel Xeon).", "HSE06 DFPT permittivity and Born charges with their ground state (52 atoms, 12 k-points, further k-points of its own for the field's response, spin-polarised): 7.8 min on 32 vCPUs (Intel Xeon).", "PBEsol+U single point, 2 runs (52 atoms, 24 k-points, spin-polarised): 8 to 19 s each on 16 vCPUs.", "PBEsol+U search for the lowest filling of the orbitals (52 atoms, 6 k-points, spin-polarised, light settings): 4.2 min on 4 vCPUs (Intel Xeon).", "PBEsol+U relaxation, 2 runs (52 atoms, spin-polarised): 83 s (24 k-points, 11 steps) and 96 s (96 k-points, 2 steps) on 16 vCPUs (Intel Xeon).", "PBEsol+U single point with band energies, 2 runs (52 atoms, 96 k-points, spin-polarised): 94 s (bands at 40 k-points) and 1.7 min (bands at 80 k-points) on 16 vCPUs (Intel Xeon).", "PBEsol+U DFPT Γ-point phonons, permittivity and Born charges with their ground state (52 atoms, 24 k-points, spin-polarised): 1.9 h on 16 vCPUs (Intel Xeon).", "PBEsol+U single point with Berry-phase polarisation, 9 runs (52 atoms, 45 k-points, spin-polarised): 13 to 91 s each on 16 vCPUs, summing to 5.3 min.", "Together these used 146 vCPU-hours."]}}